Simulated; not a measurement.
{"formula": "Li4MgSeO6", "space_group": "C2", "property": "band gap", "method": {"name": "HSE06, without phonons or spin–orbit coupling, but for the values that name the coupling", "program": "dft", "known_error": "In our tests on crystals other than halides to which it gave 4 to 6 eV, HSE06 missed 14 measured band gaps by 0.4 eV on average, nearly always too narrow, and 28 edges of absorption by as much, either way."}, "notes": ["Coordinates of k are in the reciprocal axes of the conventional cell."], "structure": {"cell": {"a": 5.032, "b": 8.714, "c": 5.015, "beta": 109.86}, "sites": [["Li", "2a", 0, 0, 0], ["Li", "2a", 0, 0.3129, 0], ["Li", "2a", 0, 0.6689, 0], ["Li", "2b", 0, 0.8288, 0.5], ["Mg", "2b", 0, 0.4943, 0.5], ["Se", "2b", 0, 0.1612, 0.5], ["O", "4c", 0.2167, 0.3108, 0.7264], ["O", "4c", 0.2222, 0.1591, 0.2837], ["O", "4c", 0.2258, 0.0164, 0.7261]], "relaxed_in": "r²SCAN", "starting_structure": "a calculated one from the Open Quantum Materials Database"}, "values": {"band_gap_eV": 4.68, "gap_type": "indirect", "valence_top_at": "zone-boundary point k = (0, 1, 0)", "conduction_bottom_at": "Γ", "least_direct_gap_eV": 4.99, "least_direct_gap_at": "Γ", "band_gap_with_spin_orbit_eV": 4.68}, "ground_state": {"method": "r²SCAN", "program": "dft", "energy_above_hull_meV_per_atom": 0, "band_gap_eV": 3.42, "magnetic_order": "none"}, "notes_on_the_results": {"notes": ["Spin–orbit coupling doesn't change the gap in r²SCAN on this structure, and so is taken not to change HSE06's."]}, "run_times": {"this_property": ["HSE06 single point with band energies (12 atoms, 60 k-points, bands at 5 k-points): 11 s on 16 vCPUs (AMD EPYC).", "r²SCAN+SOC single point with band energies (12 atoms, 100 k-points, with a search for the band edges over many further k-points): 16 s on 16 vCPUs (AMD EPYC).", "Together these used 7.2 vCPU-minutes.", "Of these, the runs added for a study of the band edges with spin–orbit coupling (methods run: r²SCAN+SOC) used 4.3 vCPU-minutes.", "A calculation may also rest on runs that weren't added for it."]}}